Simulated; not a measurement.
{"material": "amorphous La₂Hf₂O₇", "defect": "N in place of O", "method": "These results are calculated by density functional theory, in the hybrid HSE06 unless a key names another functional. The film is modelled by 6 periodic cells, with no surface, which were chosen from 8 for a low energy and a wide gap. First the learned potential PET-MAD-S 1.6 quenched them from the melt at about 80 K/ps, with springs to keep hot anions from pairing. r²SCAN then aged each by keeping whichever of over 100 local disturbances lowered it, and r²SCAN+rVV10 relaxed it to zero stress. Plain r²SCAN then relaxed its atoms once more. Each site is a random O atom of a cell. The film only relaxes about the defect, and isn't melted or annealed with it, so an impurity that was there during growth may be bonded otherwise. Our plane-wave PAW DFT code relaxed each charge at fixed volume and spin, first in r²SCAN (500 eV) from distorted starts and from the neighbouring charges' structures, and then in HSE06 (450 eV) from the best of those, at Γ. Spin–orbit coupling and zero-point motion are left out. Charged cells have Kumagai and Oba's correction, and vertical levels that of Gake et al., both in our own code, with the film's dielectric constants from perturbation theory in r²SCAN, at Γ in one to three of its cells.", "known_error": "In our tests, mostly on vacancies, H and main-group guests in oxides and nitrides, a site's thermodynamic level in HSE06 moved by 0.05 eV in VASP at the same structures (root mean square), by 0.2 in a cell four times as large, and by 0.2 with 60% more starts, which moved a mean of six sites by 0.1. Most hardly moved, and a few by 1 eV or more. Those starts moved HSE06's vertical levels by 0.4 eV, and formation energies in both HSE06 and r²SCAN by 0.2, apart from two sites in Si₃N₄. Where we compared them, HSE06's gaps of such cells lay from about 1.5 eV under measured ones (SiO₂ and AlN) to about 1 over (Nb₂O₅), so whether a level near an edge is in a real film's gap isn't settled.", "check_against_measurements": "In HSE06, eleven vertical levels in amorphous oxides were 0.9 eV from measured absorption, photoemission and detrapping energies (root mean square), which misses our bar of 0.6, though an absorption also has the attraction that these leave out. The error in a change was 1.2 eV, against 2.1 for predicting none. HSE06's thermodynamic levels in two silicate glasses failed against redox potentials in melts: under 80% of pairs were in order, and changes were worse than predicting none. A melt compensates each charge and these cells don't, and the errors follow the defect's charge, by about 1 eV for each unit.", "definitions": "A level is the Fermi level at which two relaxed charges are equal in energy, whatever barrier lies between them. A vertical level keeps the atoms of its first charge, and has no attraction between electron and hole. Each method's edges are its own highest filled and lowest empty levels of the same cell with nothing added. They can be tail states, and they and the film's own traps can lie on the miscoordinated atoms that a fast quench leaves. U is the level at which a charge gains an electron less that at which it loses one. It is given only at sites where every carrier is on or beside the defect, so its mean needn't be the difference of the mean levels. A carrier counts as spread if under about half of it lies in a sphere of 15 atoms' volume. So small a cell can't hold a shallow, hydrogen-like state. A state with no unpaired electron is spin-restricted. Each method has its own state of each charge, which is the lowest that it found, except that one with a spread carrier has to be 0.7 eV lower to count, and one with a carrier trapped elsewhere 0.5 eV. Charges that weren't tried can be lower, as the film itself can trap further carriers. A bond is any contact within 0.45 Å of the covalent radii's sum that no third atom bridges at over 80°. Formation energies have the Fermi level at the method's own valence edge, and exchange atoms with N₂ molecules and O₂ molecules. They leave out what the glass itself gained, where undoing the defect shows a gain. An atom's spin or share is that in its Voronoi cell.", "charges_tried": ["+1", "0", "−1"], "site": "5 of 6", "place_angstrom": [6.28, 10.62, 2.55], "bonds_of_the_O_that_was_there_in_r2scan": "Hf at 2.05, La at 2.38, La at 2.52 Å", "the_host_cells_atoms_by_number_of_bonds_in_r2scan": {"Hf": {"5": 2, "6": 14, "7": 4}, "La": {"5": 2, "6": 7, "7": 5, "8": 5, "9": 1}, "O": {"3": 24, "4": 44, "5": 2}}, "structure_before_relaxing_made_from_the_r2scan_host": {"lattice_angstrom": [[11.899, -0.365, -0.231], [-0.368, 11.691, 0.046], [-0.236, 0.042, 11.936]], "positions_angstrom": {"Hf1": [4.36, 4.83, 10.42], "Hf2": [-0.36, 4.42, 7.81], "Hf3": [10.73, 1.44, 4.86], "Hf4": [8.72, 1.17, 11.61], "Hf5": [6.65, 6.74, 0.29], "Hf6": [11.74, 10.72, 6.38], "Hf7": [5.4, 2.03, 7.09], "Hf8": [2.79, 7.73, 11.57], "Hf9": [5.61, 8.45, 5.95], "Hf10": [6.0, 10.25, 0.56], "Hf11": [6.5, 5.55, 7.18], "Hf12": [2.76, 11.02, 0.64], "Hf13": [8.7, 8.66, 7.18], "Hf14": [7.12, 3.21, 9.58], "Hf15": [0.74, 11.74, 2.92], "Hf16": [0.23, 8.79, 0.29], "Hf17": [10.09, 6.16, 1.78], "Hf18": [4.62, 1.49, 10.52], "Hf19": [5.5, 7.94, 9.35], "Hf20": [1.85, 5.92, 2.36], "La21": [-0.14, 8.06, 8.84], "La22": [0.71, 4.79, 11.11], "La23": [3.4, 2.8, 1.83], "La24": [7.31, 3.71, 1.19], "La25": [11.99, 7.3, 4.8], "La26": [2.93, 6.33, 7.58], "La27": [9.12, 5.72, 10.31], "La28": [10.98, 2.93, 1.85], "La29": [7.02, 1.03, 3.57], "La30": [3.44, -0.05, 5.24], "La31": [1.87, 1.81, 8.21], "La32": [3.19, 10.28, 8.99], "La33": [7.8, 8.74, 3.3], "La34": [9.36, 0.71, 7.9], "La35": [5.45, 5.25, 4.05], "La36": [9.36, 4.45, 4.96], "La37": [8.66, 9.44, 10.55], "La38": [0.07, 0.48, 10.92], "La39": [1.88, 3.38, 5.0], "La40": [3.7, 8.69, 3.12], "O41": [1.29, 7.78, 7.06], "O42": [9.64, 0.12, 10.1], "O43": [6.62, 1.69, 10.95], "O44": [0.68, 1.42, 6.04], "O45": [7.0, 8.5, 1.05], "O46": [8.78, 3.09, 10.68], "O47": [7.85, 4.75, 8.45], "O48": [10.32, 2.72, 6.73], "O49": [5.09, 5.92, 8.73], "O50": [0.65, 10.6, 4.66], "O51": [2.71, 0.61, 10.42], "O52": [10.71, 8.88, 6.57], "O53": [8.85, 2.06, 4.51], "O54": [3.42, 2.11, 6.47], "O55": [11.52, 3.2, 4.21], "O56": [5.49, 9.63, 10.47], "O57": [7.5, 9.18, 5.56], "O58": [4.84, 6.54, 6.11], "O59": [4.14, 9.15, 0.79], "O60": [2.59, 5.08, 9.62], "O61": [9.22, 4.46, 2.61], "O62": [2.23, 7.07, 4.05], "O63": [4.69, 6.82, 11.15], "O64": [7.81, 10.96, 0.09], "O65": [1.83, 11.06, 7.26], "O66": [4.22, 9.64, 5.16], "O67": [-0.05, 6.1, 2.98], "O68": [11.06, 9.44, 10.42], "O69": [7.27, 1.94, 8.03], "O70": [8.5, 1.77, 1.54], "O71": [8.41, 5.88, 0.6], "O72": [2.38, 1.5, 3.67], "O73": [8.27, 10.13, 8.27], "O74": [9.85, 11.44, 5.93], "O75": [7.48, 5.72, 5.44], "O76": [6.91, 7.59, 7.59], "O77": [1.32, 3.99, 1.63], "O78": [6.42, 4.71, 10.98], "O79": [11.2, 5.35, 9.08], "O80": [2.66, 5.85, 12.44], "O81": [10.92, 1.37, 0.15], "O82": [5.02, 3.19, 9.2], "O83": [7.24, 7.44, 10.39], "O84": [5.66, 3.89, 6.37], "O85": [4.77, 9.0, 7.75], "O86": [11.01, 5.53, 6.2], "O87": [10.32, 7.76, 0.46], "O88": [5.79, 7.75, 3.93], "O89": [1.85, 9.72, 11.23], "O90": [11.32, 0.68, 3.07], "O91": [0.34, 10.52, 1.32], "O92": [1.78, 7.91, 1.48], "O93": [3.21, 4.65, 3.4], "O94": [5.77, 2.87, 2.82], "O95": [1.49, 4.3, 7.12], "O96": [9.46, 7.66, 8.78], "O97": [2.02, 0.97, 1.05], "O98": [0.25, 3.07, 9.37], "O99": [-0.05, 0.22, 8.43], "O100": [5.94, 5.64, 1.81], "O101": [0.79, 7.34, 10.96], "O102": [4.95, 0.15, 0.26], "O103": [3.96, 3.14, 11.55], "O104": [9.7, 7.32, 3.42], "O105": [10.92, 4.94, 0.22], "O106": [3.21, 7.97, 9.54], "O107": [2.75, 10.79, 2.68], "O108": [4.66, 0.71, 8.61], "O109": [5.71, 0.85, 5.55], "N110": [6.28, 10.62, 2.55]}}, "gap_in_hse06_ev": 5.45, "gap_in_r2scan_ev": 4.37, "levels": [{"charges": "+1/0", "above_valence_edge_in_hse06_ev": 1.91, "below_conduction_edge_in_hse06_ev": 3.54, "above_valence_edge_in_r2scan_ev": 1.09}, {"charges": "0/−1", "above_valence_edge_in_hse06_ev": 2.28, "below_conduction_edge_in_hse06_ev": 3.17, "above_valence_edge_in_r2scan_ev": 1.48}], "vertical_levels": [{"from_charge": "0", "to_charge": "+1", "above_valence_edge_in_hse06_ev": 0.57, "below_conduction_edge_in_hse06_ev": 4.88}, {"from_charge": "0", "to_charge": "−1", "above_valence_edge_in_hse06_ev": 3.58, "below_conduction_edge_in_hse06_ev": 1.87}, {"from_charge": "−1", "to_charge": "0", "above_valence_edge_in_hse06_ev": 1.01, "below_conduction_edge_in_hse06_ev": 4.44}], "u_by_charge_in_hse06_ev": {"0": 0.37}, "states_in_hse06": [{"charge": "+1", "unpaired_electrons": 0, "carriers": "on or beside the defect", "lowest_of_the_charges_tried_at_fermi_levels": "below 1.91 eV", "formation_energy_in_hse06_ev": 3.59, "formation_energy_in_r2scan_ev": 4.38, "correction_included_in_hse06_ev": 0.07, "bonds_of_the_added_N": "O at 1.53, Hf at 2.14, La at 2.47, La at 2.63 Å", "new_bonds_between_anions": ["O64–N110 at 1.53 Å"], "other_minima": [{"uncorrected_energy_over_this_in_hse06_ev": 0.13, "unpaired_electrons": 2}, {"uncorrected_energy_over_this_in_hse06_ev": 0.36, "unpaired_electrons": 0}], "unpaired_electrons_tried_in_either_method": [0, 2], "starts": {"HSE06": 3, "r²SCAN": 14}, "largest_force_ev_per_angstrom": 0.035, "relaxed_positions_of_atoms_that_moved_over_0.15_angstrom": {"Hf10": [5.9, 10.15, 0.44], "O42": [9.5, -0.02, 10.27], "O56": [5.76, 9.67, 10.44], "O64": [7.83, 11.02, 0.66], "O70": [8.63, 1.92, 1.56], "N110": [7.11, 10.96, 2.01]}}, {"charge": "0", "unpaired_electrons": 1, "carriers": "on or beside the defect", "lowest_of_the_charges_tried_at_fermi_levels": "above 1.91 eV and below 2.28 eV", "formation_energy_in_hse06_ev": 5.5, "formation_energy_in_r2scan_ev": 5.47, "bonds_of_the_added_N": "Hf at 2.16, La at 2.43, La at 2.57 Å", "atoms_with_most_spin": [{"atom": "N110", "spin": 0.9}], "unpaired_electrons_tried_in_either_method": [1], "starts": {"HSE06": 2, "r²SCAN": 13}, "largest_force_ev_per_angstrom": 0.007, "relaxed_positions_of_atoms_that_moved_over_0.15_angstrom": {"O51": [2.63, 0.74, 10.29]}}, {"charge": "−1", "unpaired_electrons": 0, "lowest_of_the_charges_tried_at_fermi_levels": "above 2.28 eV", "formation_energy_in_hse06_ev": 7.78, "formation_energy_in_r2scan_ev": 6.95, "correction_included_in_hse06_ev": 0.07, "bonds_of_the_added_N": "Hf at 2.00, La at 2.34, La at 2.40 Å", "unpaired_electrons_tried_in_either_method": [0], "starts": {"HSE06": 1, "r²SCAN": 7}, "largest_force_ev_per_angstrom": 0.027, "relaxed_positions_of_atoms_that_moved_over_0.15_angstrom": {"O51": [2.66, 0.73, 10.31]}}]}